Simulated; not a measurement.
{"formula": "FeIn3Ti2O10", "space_group": "P2_1", "property": "orbital make-up of the electronic states", "method": {"name": "r²SCAN+U (U = 2.5 eV on Fe and 1.4 eV on Ti), with Löwdin's projections of the states", "program": "our DFT code", "known_error": "In our tests on eleven compounds of Cr to Ni, VASP's U, which acts on other orbitals than our DFT code's, gave the d states 1 to 9 points more of the valence edge, in one made the lowest empty state another band's, and moved the d states' centre up by up to 0.4 eV and the anion's p down by up to 0.6 in the five where those were compared, while another choice of orbitals often changes a share by 10 to 60% of itself."}, "notes": ["Our DFT code projects the states on free atoms' orbitals, made orthogonal by Löwdin's method, and our own script averages over energy, so counts and shares are approximate.", "A shell's centre is the mean energy of the middle 80% of its filled states, over all its element's atoms, and its marks are the means around their 10% and 90% points. Its count includes its share of the bonds, so a formally empty shell has one too.", "What a shell has below the lowest energy that is counted, as in the 2s bands of N, O and F, is left out, so its count can be short.", "Energies are from the valence-band top, and states are counted down to −12 eV, or −17 for In 5s. A shell may have gaps between its marks, so its centre is a mean and needn't be a level. Weight in a distant band can pull a mark far out, and the centre too.", "The U lowers the filled states of the shell that it acts on and raises the empty ones, so these figures depend on its size.", "The shares of the highest filled and the lowest empty state are means over any states that are degenerate with them. Those within 0.3 eV can differ, since a flatter band nearby can outweigh that state.", "The rest of the states lies in shells that aren't named, such as most elements' outer s, or in no orbital, as between the atoms. Most metals' empty p shells aren't projected on, so their neighbours' counts and shares take in part of that weight.", "These states are calculated without spin–orbit coupling, which would split In 5p.", "The remaining notes are on the crystal's structure and ground state.", "In our tests on oxides, the gap in r²SCAN with a U missed measured ones by 0.5 eV on average, and was about as often too wide as too narrow.", "r²SCAN+U can choose the wrong magnetic order, or give one to a crystal that really has none."], "values": {"filled_shells": {"Fe 3d": {"electrons_per_atom": 5.6, "centre_eV": -5.58, "lower_mark_eV": -6.6, "upper_mark_eV": -1.7}, "In 5s": {"electrons_per_atom": 0.6, "centre_eV": -4.87, "lower_mark_eV": -5.6, "upper_mark_eV": -3.0}, "In 5p": {"electrons_per_atom": 0.7, "centre_eV": -3.28, "lower_mark_eV": -4.7, "upper_mark_eV": -1.5}, "Ti 3d": {"electrons_per_atom": 1.9, "centre_eV": -3.38, "lower_mark_eV": -5.1, "upper_mark_eV": -1.3}, "O 2p": {"electrons_per_atom": 5.0, "centre_eV": -2.52, "lower_mark_eV": -4.9, "upper_mark_eV": -0.7}}, "shares_within_0.3_eV_of_the_valence_band_top_percent": {"O 2p": 79, "Fe 3d": 14, "Ti 3d": 3, "the rest": 4}, "shares_within_0.3_eV_of_the_conduction_band_bottom_percent": {"Fe 3d": 74, "Ti 3d": 12, "O 2p": 6, "In 5s": 4, "In 5p": 1, "the rest": 4}, "shares_of_the_highest_filled_state_percent": {"O 2p": 81, "Fe 3d": 14, "Ti 3d": 1, "the rest": 3}, "shares_of_the_lowest_empty_state_percent": {"In 5s": 40, "O 2p": 10, "Ti 3d": 7, "Fe 3d": 7, "the rest": 36}}, "structure": {"cell": {"a": 5.925, "b": 10.119, "c": 6.411, "beta": 107.94}, "sites": [["Fe", "2a", 0.1901, 0, 0.493], ["In", "2a", 0.2289, 0.823, 0.9968], ["In", "2a", 0.2489, 0.153, 0.0027], ["In", "2a", 0.2712, 0.4882, 0.005], ["Ti", "2a", 0.2572, 0.6575, 0.5006], ["Ti", "2a", 0.303, 0.3101, 0.5093], ["O", "2a", 0.0531, 0.1985, 0.5031], ["O", "2a", 0.1061, 0.9881, 0.1641], ["O", "2a", 0.1411, 0.6559, 0.1689], ["O", "2a", 0.1431, 0.4727, 0.5005], ["O", "2a", 0.168, 0.32, 0.1714], ["O", "2a", 0.3359, 0.9888, 0.8323], ["O", "2a", 0.3601, 0.6562, 0.8321], ["O", "2a", 0.374, 0.8381, 0.4965], ["O", "2a", 0.3886, 0.3202, 0.8311], ["O", "2a", 0.4372, 0.1208, 0.494]], "relaxed_in": "r²SCAN+U (U = 2.5 eV on Fe and 1.4 eV on Ti)", "starting_structure": "a calculated one from the Materials Project"}, "ground_state": {"method": "r²SCAN+U", "program": "our DFT code", "energy_above_hull_meV_per_atom": 11, "magnetic_order": "antiferromagnetic"}, "run_times": {"this_property": ["Our DFT code, r²SCAN+U single point with density of states (64 atoms, 45 k-points, 300-point k-mesh for the density of states, spin-polarised): 28 min on 16 vCPUs (AMD EPYC)."]}}